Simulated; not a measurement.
{"formula": "Bi7O5F11", "space_group": "C2", "property": "the gap and the moments in HISS, a hybrid with two range separations", "method": {"name": "a middle-range hybrid, starting from the crystal as relaxed in r²SCAN", "program": "dft", "run_in": "HISS", "in_general": "HISS has exact exchange only at middle range (Lucero et al., 2012). Spin–orbit coupling and zero-point motion are left out. Allowing for those, in our tests it usually beat HSE06 in main-group semiconductors above 1.5 eV (tetrahedral ones mostly within 0.3), copper and silver halides, and wide-gap ionic crystals, though there it stays too narrow. Narrower gaps were too wide, and transition-metal oxides' by up to 3 eV. The DFT code gives the levels and the moments, and our own scripts find the band edges among them.", "caveats": ["Spin–orbit coupling, which is left out, may narrow this gap. In our tests on 266 insulators with bismuth, pooled over methods from PBE and r²SCAN to hybrids and G₀W₀, it took 0.45 eV off the gap in the median, and up to 1.7.", "The authors of HISS fitted its three parameters partly to the band gaps of a small set of solids, and this crystal may have been among them."]}, "notes": ["The DFT code calculated the crystal as relaxed in r²SCAN, with no atom moved, in HISS, which has exact exchange only at middle range, on PBE: at most 36%, where two electrons are 0.8 Å apart, and none where they meet or are far apart."], "values": {"band_gap_by_HISS_in_eV": 5.89, "excess_of_the_least_direct_gap_over_the_band_gap_by_HISS_in_eV": 0}, "structure": {"cell": {"a": 13.547, "b": 5.536, "c": 9.178, "beta": 95.73}, "sites": [["Bi", "2a", 0, 0, 0], ["Bi", "4c", 0.0693, 0.6078, 0.7119], ["Bi", "4c", 0.1251, 0.0232, 0.4206], ["Bi", "4c", 0.193, 0.5953, 0.1392], ["O", "2b", 0, 0.8096, 0.5], ["O", "4c", 0.0573, 0.8233, 0.2257], ["O", "4c", 0.107, 0.7295, 0.9499], ["F", "2b", 0, 0.3037, 0.5], ["F", "4c", 0.0578, 0.3321, 0.2169], ["F", "4c", 0.1418, 0.972, 0.6918], ["F", "4c", 0.179, 0.2434, 0.981], ["F", "4c", 0.1894, 0.6587, 0.4643], ["F", "4c", 0.2439, 0.9671, 0.2419]], "relaxed_in": "r²SCAN", "starting_structure": "a measured one from the Crystallography Open Database"}, "notes_on_the_results": {"notes": ["Band gap (HISS): 5.89 eV, direct, at the zone-boundary point k = (1, 0, 0). The valence bands are as high at a point near k = (0.69, 0, 0.36), to within 0.01 eV. Spin–orbit coupling, which is left out, may narrow this gap. In our tests on 266 insulators with bismuth, pooled over methods from PBE and r²SCAN to hybrids and G₀W₀, it took 0.45 eV off the gap in the median, and up to 1.7. r²SCAN's own gap is 4.53 eV, from a point near k = (0, 0.35, 0.5) to the zone-boundary point k = (1, 0, 0), and its least direct gap is 4.55 eV. Here k is in the reciprocal axes of the conventional cell."]}, "run_times": {"this_calculation": ["HISS single point with band energies (23 atoms, 24 k-points, bands at 6 k-points): 5.5 min on 16 vCPUs (Intel Xeon)."]}}